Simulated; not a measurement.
{"formula": "YCr2O6", "space_group": "P-31m", "property": "Bader charges", "method": {"name": "r²SCAN+U (U = 1 eV on Cr), with Bader's analysis of the density", "program": "our DFT code", "known_error": "In our tests on over 100 crystals, our DFT code's and VASP's mean charges of an element differed by 0.01 e in the median, and by about 0.3 e at most, in perchlorates, where our DFT code's match a calculation with all the electrons."}, "notes": ["A Bader charge is not an oxidation state: in a salt it's usually smaller, and in an alloy it also counts how the atoms share the space.", "Our own script averages the atoms' charges, and gives any maximum of the density on a bond between two like atoms of a non-metal or metalloid to those atoms.", "Electrons between the atoms, as in an electride, count as an atom's unless the density has a maximum there.", "The remaining notes are on the crystal's structure and ground state.", "r²SCAN+U can choose the wrong magnetic order, or give one to a crystal that really has none."], "caution": "The crystal's structure or ground state is in some doubt; see the notes after the results.", "structure": {"cell": {"a": 4.946, "c": 4.793}, "sites": [["Y", "1a", 0, 0, 0], ["Cr", "2d", "1/3", "2/3", 0.5], ["O", "6k", 0.3721, 0, 0.2838]], "relaxed_in": "r²SCAN+U (U = 1 eV on Cr)", "starting_structure": "a calculated one from the Open Quantum Materials Database"}, "values": {"mean_charges_e": {"Y": 2.34, "Cr": 2.13, "O": -1.1}, "mean_basin_volumes_Å3": {"Y": 12.7, "Cr": 6.4, "O": 12.7}}, "ground_state": {"method": "r²SCAN+U", "program": "our DFT code", "energy_above_hull_meV_per_atom": 102, "magnetic_order": "ferromagnetic"}, "notes_on_the_results": {"notes": ["The remaining notes are on the crystal's structure and ground state.", "The Cr ions lie on a symmetry axis and, by a rough count from the net moment, may have their d level partly filled, and no run started from a Jahn–Teller distortion that alternates from ion to ion. So r²SCAN+U could have missed a gap that needs such a distortion, or an order of the orbitals or charges.", "The crystal comes out as a metal with its U, which suits insulators: a U favours moments, and an order of charges or orbitals that would open a gap can be missed."]}, "run_times": {"this_property": ["Our DFT code, r²SCAN+U single point with Bader charges (9 atoms, 1,200 k-points, spin-polarised): 14 s on 16 vCPUs (AMD EPYC)."]}}